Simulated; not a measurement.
{"material": "amorphous In₄₁Si₂₄Ga₂₂Sn₁₃ oxide", "nominal_atomic_percent": {"Ga": 8.19, "In": 15.27, "O": 62.76, "Si": 8.94, "Sn": 4.84}, "how_its_cells_were_made": "The learned potential PET-MAD-S 1.6 cooled 6 melts of about 102 atoms (starting temperature 3500 to 4300 K) at 77 to 95 K/ps, with its pressure corrected to DFT's, to 45% of their starting temperature, and then to 300 K in a few ps. VASP, in r²SCAN+rVV10 without spin, then relaxed each glass's atoms and volume at 0 K. Springs kept the hot anions from pairing. So fast a quench leaves more disorder than a real glass has, and the composition may really crystallise or unmix.", "cell": "Number 3 of 6. One cell's values scatter about the glass's.", "atoms_in_the_cell": {"Ga": 8, "In": 16, "O": 64, "Si": 9, "Sn": 5}, "structure": {"method": "A learned potential's quench, last relaxed in r²SCAN+rVV10 by our DFT code.", "cubic_cell_side_angstrom": 10.964, "positions_angstrom": {"Ga": [[7.9, 0.07, 10.16], [8.17, 8.96, 3.75], [3.46, 4.31, 5.35], [10.53, 7.38, 3.9], [8.51, 2.12, 4.45], [3.92, 5.76, 8.12], [8.18, 4.08, 8.78], [5.4, 2.37, 3.59]], "In": [[0.06, 0.59, 8.85], [3.07, 2.21, 8.02], [10.44, 6.22, 9.51], [5.17, 7.1, 5.3], [4.71, 4.97, 2.15], [5.35, 2.44, 10.63], [1.3, 6.43, 6.31], [2.92, 1.08, 5.01], [2.62, 8.51, 9.35], [0.36, 8.34, 1.0], [8.55, 7.15, 6.84], [10.8, 10.61, 3.26], [10.53, 3.32, 0.31], [7.58, 6.21, 2.86], [6.29, 8.65, 8.48], [0.14, 3.0, 6.06]], "O": [[8.91, 0.66, 8.72], [5.09, 2.07, 8.59], [7.97, 1.33, 2.87], [9.57, 5.79, 2.61], [3.27, 8.79, 2.98], [3.32, 6.38, 1.9], [0.97, 7.56, 10.18], [9.47, 1.6, 5.93], [1.53, 2.48, 4.47], [7.71, 8.15, 2.01], [0.05, 1.37, 10.82], [4.12, 2.66, 6.11], [10.61, 1.6, 2.92], [2.15, 1.89, 1.95], [3.98, 3.95, 0.38], [2.98, 6.61, 4.59], [3.54, 0.36, 6.83], [7.09, 7.92, 10.41], [5.03, 6.66, 9.25], [2.06, 9.27, 7.01], [4.32, 9.13, 8.11], [6.11, 2.88, 1.94], [1.1, 7.38, 2.74], [0.49, 3.95, 2.53], [8.13, 5.99, 8.85], [7.31, 1.51, 0.2], [4.14, 0.67, 0.21], [6.69, 2.56, 4.88], [6.72, 0.36, 6.72], [0.16, 5.7, 4.59], [9.54, 7.3, 0.24], [4.24, 9.17, 5.42], [1.8, 4.37, 6.25], [4.03, 3.65, 3.68], [2.44, 2.28, 10.08], [8.96, 10.3, 4.74], [5.87, 5.79, 3.83], [2.51, 6.9, 7.93], [8.83, 9.84, 0.2], [4.53, 5.36, 6.44], [1.24, 10.65, 4.89], [5.72, 10.09, 1.6], [6.44, 5.67, 1.18], [8.25, 9.07, 7.72], [9.59, 3.7, 4.47], [8.77, 3.42, 1.38], [10.65, 10.26, 7.1], [1.72, 10.49, 9.62], [1.11, 10.21, 1.54], [4.52, 0.71, 3.76], [1.24, 4.55, 10.85], [6.39, 8.75, 4.19], [9.98, 8.83, 2.8], [7.65, 3.4, 7.22], [3.14, 4.28, 8.88], [1.07, 1.87, 7.52], [6.16, 10.35, 9.93], [6.48, 7.3, 6.86], [0.34, 8.23, 5.43], [8.71, 7.32, 4.65], [10.42, 6.41, 7.43], [6.7, 3.98, 9.93], [9.88, 4.12, 9.46], [3.94, 9.02, 10.86]], "Si": [[2.71, 7.26, 3.07], [1.01, 2.43, 2.92], [3.64, 9.72, 6.8], [7.66, 2.28, 1.61], [10.39, 4.74, 3.51], [4.98, 10.19, 0.16], [0.78, 9.64, 6.09], [2.63, 3.89, 10.4], [8.29, 8.34, 0.49]], "Sn": [[1.98, 0.65, 0.34], [6.11, 2.23, 6.85], [8.65, 10.81, 6.75], [6.57, 5.96, 10.23], [4.92, 9.74, 3.37]]}}, "density": {"method": "The volume that VASP's r²SCAN+rVV10 gave after the learned potential's quench.", "known_error": "It was 4% from the measured density (root mean square) in 45 oxide glasses and dense films.", "g_per_cm3": 5.37}, "thermal_conductivity": {"method": "Calculated by the harmonic theory of Allen and Feldman, in r²SCAN+rVV10 without spin, by our plane-wave PAW DFT code. That relaxed the cell's atoms again at its volume, to 0.003 eV/Å, and found its force constants by perturbation theory, at 500 eV and Γ. They were interpolated to 4×4×4 wavevectors, with the long-ranged forces of the Born charges. A mode's diffusivity sums its couplings to the others by the heat flux, and we gave that sum's delta function a Gaussian's standard deviation of 1.1 meV, which is four spacings of the lower half of the modes. The modes have Bose–Einstein statistics, and the structure is frozen at every temperature. Anharmonicity, the long free paths of sound waves, any electrons' heat and a film's interfaces are left out.", "known_error": "It usually reads low, and it failed its check on films. For about 55 bulk oxide glasses at room temperature, it gave a median 0.8 of the measured value, and 0.65 to 1.1 for eight in ten. About a quarter of those were measured as diffusivities, which we multiplied by our own heat capacities. For 19 oxide and nitride films the median was 0.8 too, but that range was 0.5 to 1.6, and it predicted the changes between one laboratory's films no better than assuming none. In–Zn and In–Ga–Zn oxides read 0.45 to 0.75, and no oxide of Hf or Zr could be checked. Other temperatures are nearly unchecked, and the cold values can be much lower still, as Si₃N₄'s was at 100 K.", "at_300_k_w_per_m_k": 0.658, "along_x_y_and_z_at_300_k_w_per_m_k": [0.684, 0.627, 0.661], "by_temperature_w_per_m_k": {"100 K": 0.388, "150 K": 0.499, "200 K": 0.572, "250 K": 0.622, "300 K": 0.658, "400 K": 0.702, "500 K": 0.728, "600 K": 0.743}}, "dielectric_response": {"method": "Perturbation theory in r²SCAN+rVV10 by our DFT code, on a shifted 2×2×2 mesh, with the ions' part from the harmonic modes at Γ. One soft mode can dominate that part in a cell.", "known_error": "These weren't themselves checked against measurements. In 356 oxide cells both constants were a median 2% above those of a method in VASP, whose static constant erred by about 25% against measured oxides. That one was 1.6 to 1.8 times too high for five of nine films with much La or Zr, and only 0.4 to 0.6 of the four highest measured constants, those of Nb₂O₅, SrTa₂O₆, LaLuO₃ and a bismuth borate.", "electronic_dielectric_constant": 3.59, "static_dielectric_constant": 11.8, "mean_born_charges_e": {"Ga": 2.94, "In": 3.26, "O": -1.94, "Si": 3.24, "Sn": 3.88}}, "run_times": ["r²SCAN+rVV10 relaxation, perturbation theory with a field and Allen–Feldman sums in our DFT code (102 atoms): 526 s on 16 vCPUs (AMD EPYC)."]}